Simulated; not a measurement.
{"formula": "Na4CuAgP2", "space_group": "C2/m", "property": "relaxed structure and formation energy", "method": {"name": "r²SCAN", "program": "our DFT code", "known_error": "On compounds other than oxides and halides in our tests, it missed measured formation enthalpies by 0.06 eV per atom and volumes by 1.6% on average. Its competing phases and elements may have used any of our builds. Put on one zero, their energies agreed within 0.13 meV per atom in nine of ten, but about one magnetic run in fifty ended in another state."}, "notes": ["A learned potential took the relaxation's first steps, and DFT finished it. No distortion of lower symmetry was looked for, except any that an order of spins or orbitals brings, so the crystal may be unstable against one.", "The hull is built from a list of measured and predicted phases of these elements, in the same method. Most of those were relaxed by a learned potential and then loosely by DFT, which in a few left the potential's cell as it was.", "In our tests the cohesive energies of 22 transition metals missed by 0.4 eV per atom on average, and a compound carries its elements' errors in proportion.", "The formation energy is relative to bcc Na, fcc Cu, fcc Ag and black P (measured enthalpies usually start from red P or else from white P, which lies higher).", "Our list of phases has no other structure of this formula, so none was compared."], "values": {"formation_energy_eV_per_atom": -0.45, "energy_above_hull_meV_per_atom": 0, "cohesive_energy_eV_per_atom": 2.68, "band_gap_eV": 0.96, "gap_is_direct": false, "least_direct_gap_eV": 1.04, "density_g_per_cm3": 3.31, "volume_Å3_per_atom": 20.39, "magnetic_order": "none", "dimensions_of_bonding": 3, "is_polar": false, "nearest_neighbours_Å": {"Cu–P": 2.23, "Ag–P": 2.43, "Na–P": 2.95}, "neighbours": {"Na": "4 P at 2.95 to 3.22 Å, 1 Na at 3.01 Å and 2 Ag at 3.20 and 3.29 Å [NaP₄, with angles of 86 to 138°; 2 more Na at 3.26 to 3.33 Å]", "Cu": "2 P at 2.23 Å (180° apart) and 2 Ag at 2.68 Å", "Ag": "2 P at 2.43 Å (180° apart) and 2 Cu at 2.68 Å", "P": "1 Cu at 2.23 Å, 1 Ag at 2.43 Å (Cu–P–Ag 70°) and 8 Na at 2.95 to 3.22 Å"}, "shortest_distances_of_other_pairs_Å": {"Na–Cu": 3.25}, "lowest_mixture_of_other_formulas": [{"formula": "Na2AgP", "space_group": "Cmcm", "share_of_atoms": 0.5, "formation_energy_eV_per_atom": -0.433, "structure_is_by_analogy": true}, {"formula": "Na2CuP", "space_group": "Cmcm", "share_of_atoms": 0.5, "formation_energy_eV_per_atom": -0.468, "structure_is_from": "the Materials Project"}], "energy_above_that_mixture_meV_per_atom": 0}, "structure": {"cell": {"a": 7.048, "b": 8.631, "c": 5.367, "beta": 92.27}, "sites": [["Na", "8j", 0.1411, 0.3256, 0.2477], ["Cu", "2a", 0, 0, 0], ["Ag", "2c", 0, 0, 0.5], ["P", "4i", 0.2695, 0, 0.2313]], "relaxed_in": "r²SCAN", "before_relaxation": {"source": "a calculated one from the Open Quantum Materials Database", "space_group": "C2/m", "cell": {"a": 7.002, "b": 8.652, "c": 5.439, "beta": 92.08}, "sites": [["Na", "8j", 0.1429, 0.324, 0.2467], ["Cu", "2a", 0, 0, 0], ["Ag", "2c", 0, 0, 0.5], ["P", "4i", 0.2729, 0, 0.2302]]}}, "repeats": [{"of": "relaxation and ground state", "report": ["VASP relaxed Na₄CuAgP₂ again in r²SCAN, from our DFT code's structure but with its own starting spins, with VASP's own PAW files and energies of the elements. Our DFT code's values are in brackets.", "It has space group C2/m, with a = 7.040 Å (7.048 Å), b = 8.611 Å (8.631 Å), c = 5.356 Å (5.367 Å), β = 92.26° (92.27°), and no atom shifted by more than 0.004 Å within the cell.", "Formation energy: −0.457 eV per atom (−0.450).", "Volume: 20.28 Å³ per atom (20.39).", "Gap: 0.97 eV (0.96)."], "run_times": {"this_calculation": ["The learned potential PET-OMat, finite-difference Hessian to precondition DFT's relaxation, 2 runs (8 atoms): 7 to 8 s each on 4 vCPUs (Intel Xeon)."]}}], "notes_on_the_results": {"notes": ["Through its 4 P, Na shares a face with 1 Na, edges with 6 Na, and corners with 13 Na (Na–P–Na 78 to 157°). That count leaves out Cu and Ag.", "The relaxed crystal is itself among the listed phases, one from OQMD.", "No moments survive from a start with parallel spins.", "The band gap is indirect, from the zone-boundary point k = (0, 1, 0) to Γ. The least direct gap lies at the zone-boundary point k = (0, 1, 0). Here k is in the reciprocal axes of the conventional cell.", "At its size, the gap in r²SCAN is typically 20 to 40% too narrow, by our tests, and can be under half the real one."]}, "run_times": {"relaxation_and_ground_state": ["The learned potential PET-MAD, first guess at the structure, which DFT may not use (8 atoms): 14 s on 4 vCPUs (AMD EPYC).", "Our DFT code, r²SCAN single point, 3 runs (8 atoms): from 14 s (240 k-points) to 18 s (288 k-points) on 4 vCPUs (Intel Xeon), summing to 48 s.", "Our DFT code, r²SCAN relaxation (8 atoms, 120 k-points, 5 steps): 8 s on 16 vCPUs (Intel Xeon).", "Our DFT code, r²SCAN single point with band energies (8 atoms, 144 k-points, bands at 222 k-points): 15 s on 16 vCPUs (Intel Xeon).", "Our DFT code, r²SCAN single point with band energies (8 atoms, 144 k-points, bands at 10 k-points): 9 s on 4 vCPUs (Intel Xeon).", "Together these used 11 vCPU-minutes."]}}